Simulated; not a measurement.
{"formula": "AgHfSi2O7", "space_group": "C2", "property": "a calculation that gave no result", "of": {"calculation": "magnetocrystalline anisotropy", "settings": {"functional": "r2SCAN", "self-consistent": false}}, "method": {"name": "magnetocrystalline anisotropy, for the crystal as relaxed in r²SCAN", "program": "dft"}, "notes": ["The remaining notes are on the crystal's structure and ground state.", "r²SCAN can choose the wrong magnetic order, or give one to a crystal that really has none."], "caution": "The crystal's structure or ground state is in some doubt; see the notes after the results.", "structure": {"cell": {"a": 6.818, "b": 8.541, "c": 4.752, "beta": 103.63}, "sites": [["Ag", "2a", 0, 0, 0], ["Hf", "2a", 0, 0.617, 0], ["Si", "4c", 0.204, 0.2898, 0.414], ["O", "2b", 0, 0.229, 0.5], ["O", "4c", 0.1215, 0.8006, 0.2857], ["O", "4c", 0.1699, 0.4562, 0.2519], ["O", "4c", 0.2444, 0.6532, 0.8011]], "relaxed_in": "r²SCAN", "starting_structure": "a calculated one from the Open Quantum Materials Database"}, "ground_state": {"method": "r²SCAN", "program": "dft", "energy_above_hull_meV_per_atom": 63, "magnetic_order": "antiferromagnetic"}, "notes_on_the_results": {"notes": ["The anisotropy is not settled, since second variation couldn't be solved, and self-consistent runs alone aren't made for an order of so low a symmetry. The finest k-mesh has 60 points, with a smearing of 0.05 eV.", "The remaining notes are on the crystal's structure and ground state.", "Without a U, the gap in r²SCAN of a compound with moments on an open d shell can be several times too narrow."]}, "run_times": {"this_calculation": ["r²SCAN single point with force-theorem magnetic anisotropy, stopped by an error (22 atoms, 60 k-points, spin-polarised): 54 s on 16 vCPUs (AMD EPYC).", "r²SCAN single point (22 atoms, 60 k-points, spin-polarised): 22 s on 16 vCPUs (AMD EPYC).", "pymatgen, Ewald sums of magnetic dipoles: 1 s on 4 vCPUs (AMD EPYC).", "Together these used 20 vCPU-minutes."]}}